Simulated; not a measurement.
{"formula": "Ba2ScOsO6", "space_group": "Fm-3m", "property": "refractive index and optical absorption", "method": {"name": "r²SCAN by independent particles, moved to HSE06's gap, without excitons, local fields, phonons or spin–orbit coupling", "program": "dft", "known_error": "We have no test on magnets, and in our tests on 54 other crystals with direct gaps over 1.2 eV, it missed the refractive index measured below the gap by 3% on average."}, "notes": ["Spin–orbit coupling, which is left out, may change the gap and this spectrum.", "The onsets share the error of HSE06's gap. In our one test on a magnet of a 4d or 5d metal HSE06's gap was about 2 eV wider than the measured one, and in 44 magnetic insulators of 3d metals it missed by 0.7 eV on average.", "The remaining notes are on the crystal's structure and ground state.", "The magnetic orders were compared without spin–orbit coupling, which is strong on Os, and can change which is lowest.", "r²SCAN can choose the wrong magnetic order, or give one to a crystal that really has none."], "caution": "Some of these results are doubtful; see the notes after them.", "values": {"refractive_index_at_long_wavelengths": 2.32, "electronic_permittivity": 5.37, "refractive_index_at_589_nm": 2.53, "abbe_number": null, "onset_of_direct_absorption_at_1_per_μm_eV": 2.68, "onset_above_band_gap_eV": 0.98, "onset_of_direct_absorption_at_10_per_μm_eV": 2.78, "direct_absorption_at_589_nm_per_μm": 0.2, "efficiency_of_an_ideal_solar_cell_0.5_μm_thick_by_direct_absorption_percent": 7.6}, "structure": {"cell": {"a": 8.157}, "sites": [["Ba", "8c", 0.25, 0.25, 0.25], ["Sc", "4a", 0, 0, 0], ["Os", "4b", 0.5, 0.5, 0.5], ["O", "24e", 0.2583, 0, 0]], "relaxed_in": "r²SCAN", "starting_structure": "a calculated one from the Materials Project"}, "ground_state": {"method": "r²SCAN", "program": "dft", "energy_above_hull_meV_per_atom": 0, "magnetic_order": "antiferromagnetic"}, "notes_on_the_results": {"notes": ["Every transition is moved up by 1.17 eV, which makes the least direct gap 1.98 eV, as in HSE06. The band gap in HSE06 is 1.70 eV, and without phonons nothing is absorbed between the two.", "The transition across r²SCAN's least direct gap is weak: its Kane energy 2|p|²/m is 0.03 eV, as a mean over polarisations. That is summed over the 2 transitions within about 0.03 eV of the lowest. The first transition at that point whose mean Kane energy is 1 eV or more lies 1.85 eV higher.", "Direct absorption that is under 1 per μm, but can still matter in a thick piece, begins at the least direct gap of 1.98 eV.", "The polarisations' onsets lie close together: their spread, from where one reaches 1 per μm to where all do, is 0.08 eV.", "Up to 9 eV, the mean ε₂, smoothed by 0.1 eV, has peaks of 8.7 at 2.9 eV, 6.7 at 5.0 eV, 5.0 at 7.2 eV and 4.8 at 7.9 eV.", "Light of 589 nm lies above the direct gap, so the index there is the real part of a complex one, which we haven't tested and which can change fast with the wavelength. The mean index rises by 0.3682 from 656 to 486 nm, for an Abbe number of 4.2, which doesn't count, since the crystal absorbs at or near those wavelengths.", "Sunlight (AM1.5G) offers 22.3 mA/cm² above the band gap of 1.70 eV, of which a film 500 nm thick on a mirror, with no reflection at its front, absorbs 6.0 by direct transitions. With only the radiative loss of a perfect absorber with that gap, a film's efficiency would be 7.6%. That is as uncertain as the absorption near the edge.", "The shift exceeds the gap that it corrects, so the strength of the absorption near the edge is uncertain. Where that absorption is strong, the index is uncertain too, even at long wavelengths. In a magnet one shift for all transitions is crude, and those within an ion's own shell, which colour many such crystals, are missing. Its magnetic order, with its orbitals, has less symmetry than the given structure, and so adds to any difference between polarisations. Domains, or warmth, would average that part out. If p, d or f levels of Os form a band edge, spin–orbit coupling mixes them, which can brighten a weak or forbidden transition, though not one that parity forbids.", "The order of its spins splits polarisations that the given structure makes alike, so the spread of the onsets is unsure, and the birefringence may owe something to that order.", "HSE06 can hold up moments and open a false gap in a compound of a 4d or 5d metal that is really a metal, as many ruthenates and molybdates are.", "The remaining notes are on the crystal's structure and ground state.", "Without a U, the gap in r²SCAN of a compound with moments on an open d shell can be several times too narrow."]}, "run_times": {"this_property": ["HSE06 single point with band energies (20 atoms, 32 k-points, bands at 1 k-point, spin-polarised): 26 s on 16 vCPUs (AMD EPYC).", "r²SCAN single point with independent-particle optics (20 atoms, 150 k-points, 75-point k-mesh for the optics, 182 bands, k·p interpolation between the k-points, spin-polarised): 52 s on 16 vCPUs (AMD EPYC).", "r²SCAN single point with independent-particle optics (20 atoms, 150 k-points, 1 k-point for the optics, 66 empty bands, spin-polarised): 19 s on 16 vCPUs (AMD EPYC).", "Together these used 26 vCPU-minutes."]}}